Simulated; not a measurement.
{"material": "RuAl(110) on MgF₂(101) (rutile structure)", "family": "metal films on oxides and halides", "design": {"metal": "RuAl(110)", "substrate": "MgF2(101)"}, "interface": "RuAl(110) on MgF₂(101) (rutile structure)", "metal_structure": "caesium chloride", "model": "A clean film on a clean face, at 0 K. It is strained to a common cell with at least six of its atoms to a layer, and never to a smaller one or a multiple of that, even where the two lattices match, so it usually meets the face at many different sites. The work of adhesion is the work to part them, or twice the metal's surface energy if that is less. The contact angle follows from it by the Young–Dupré equation.", "method": "r²SCAN+rVV10 with PAW at 450 eV, in the DFT code. The learned potential PET-MAD searched for the face's reconstruction and the film's placing, and DFT relaxed the lowest that it found, with the ceramic's lower half held and the film's outer layers rigid. There is no dipole correction. Each material's crystal and surface energy, and an insulator's band edges, were calculated once beforehand, and aren't among this design's timed runs.", "check_against_measurements": {"summary": "The work of adhesion was compared with published wetting, mostly read at second hand (Harding 1970, Ogino 1973, Li 1992, Gladkikh 2015, and others). Nearly all is of liquid drops, whose works were divided by 0.78, the median ratio of the liquids' measured tensions to the calculated surface energies. On 46 pairs, changes were 0.73 J/m² off, against 0.84 for predicting none, but changes of substrate alone were no better than predicting none, and Fe, Co and Ni on silica came out about 1 J/m² too low. So the least change is supported only for a change of metal. A single contact angle, fitted to all pairs, does better, at 0.60. Pairs that reacted in the laboratory were left out, though some are allowed here, such as Ti on MgO. The angle was not scored, and the height and the barrier are unchecked. Three pairs that were found later, on Y₂O₃ and BaTiO₃, were missed by 0.4 to 0.6 J/m², and leave those figures nearly as they are. Only 16 of the listed crystals were compared, so the rest are unchecked, as are films of Sb, Bi and compounds.", "properties": {"work of adhesion": {"bar": "missed, with an error in a change of 0.73 J/m² where at most 0.45 was allowed, and 73% of signs right where 80% were needed", "least_change_taken_as_resolved": "0.8 J/m²"}}, "failed": {"a work of adhesion's change between two substrates": "an error in a change of 0.68 J/m², against a bar of 0.45 and 0.60 for predicting no change"}}, "warnings": ["The film is perfectly ordered, and none of its elements is let gather at a face. Its contact angle is only formal."], "work_of_adhesion_J_per_m2": 0.57, "work_to_part_J_per_m2": 0.57, "work_to_part_before_sides_relax_J_per_m2": 0.87, "work_to_part_by_PET_MAD_J_per_m2": 0.48, "given_back_as_sides_relax_J_per_m2": {"film": 0.11, "ceramic": 0.19}, "contact_angle_degrees": 142, "metal_surface_energy_J_per_m2": 2.7, "ceramic_surface_energy_mean_of_both_faces_J_per_m2": 1.01, "first_layer_above_highest_ceramic_atom_angstrom": 2.15, "first_layer_to_nearest_ceramic_atom": {"Al–F": {"least_angstrom": 1.98, "mean_angstrom": 2.68, "film_atoms": 6, "film_atoms_near_the_least": 3, "near_means_within_angstrom": 0.35}, "Al–Mg": {"least_angstrom": 3.09, "mean_angstrom": 3.27, "film_atoms": 6, "film_atoms_near_the_least": 6, "near_means_within_angstrom": 0.35}, "Ru–F": {"least_angstrom": 2.32, "mean_angstrom": 2.8, "film_atoms": 6, "film_atoms_near_the_least": 3, "near_means_within_angstrom": 0.35}, "Ru–Mg": {"least_angstrom": 3.21, "mean_angstrom": 3.29, "film_atoms": 6, "film_atoms_near_the_least": 6, "near_means_within_angstrom": 0.35}}, "in_the_top_angstrom_of_a_cell_of_the_bare_face": "2 F and 2 Mg", "area_angstrom2": 76.2, "film_principal_strains": [0.0698, -0.0529], "angle_as_laid_between_film_shortest_in_plane_bond_and_face_shortest_repeat_degrees": 21.8, "k_mesh": [5, 2, 1], "electron_barrier_with_HSE06_edges_eV": 3.06, "ceramic_HSE06_gap_on_its_mesh_eV": 9.54, "barrier_range_over_the_middle_atoms_eV": 0.33, "barrier_definition": "The bulk's HSE06 conduction edge, lined up on the electrostatic potential at the slab's middle atoms, less the slab's r²SCAN+rVV10 Fermi level. The range is the span of those atoms' line-ups. That span is between single sites of a thin, relaxed slab, and isn't the mean's error. In 173 test designs the innermost atoms alone moved the mean by at most about 0.25 eV.", "bulk_HSE06_and_r2SCAN_edges_seconds_on_16_CPUs": 7, "crystals": ["RuAl is indexed in Pm-3m, with a = 2.977 Å, as DFT relaxed it. It started from the Crystallography Open Database's entry 1527371, which PET-MAD relaxed first."], "structure_relaxed_by_PET_MAD": {"cell_angstrom": [[-5.516, 0.0, 0.0], [0.0, -13.813, 0.0], [0.0, 0.0, 28.531]], "elements": ["F", "F", "F", "F", "F", "F", "Mg", "Mg", "Mg", "Mg", "Mg", "Mg", "F", "F", "F", "F", "F", "F", "F", "F", "F", "F", "F", "F", "Mg", "Mg", "Mg", "Mg", "Mg", "Mg", "F", "F", "F", "F", "F", "F", "F", "F", "F", "F", "F", "F", "Mg", "Mg", "Mg", "Mg", "Mg", "Mg", "F", "F", "F", "F", "F", "F", "F", "F", "F", "F", "F", "F", "Mg", "Mg", "Mg", "Mg", "Mg", "Mg", "F", "F", "F", "F", "F", "F", "Al", "Al", "Al", "Al", "Al", "Al", "Ru", "Ru", "Ru", "Ru", "Ru", "Ru", "Al", "Al", "Al", "Al", "Al", "Al", "Ru", "Ru", "Ru", "Ru", "Ru", "Ru", "Al", "Al", "Al", "Al", "Al", "Al", "Ru", "Ru", "Ru", "Ru", "Ru", "Ru", "Al", "Al", "Al", "Al", "Al", "Al", "Ru", "Ru", "Ru", "Ru", "Ru", "Ru"], "positions_angstrom": [[-4.519, -5.987, 5.502], [-4.519, -1.383, 5.502], [-4.519, -10.591, 5.502], [-1.76, -5.523, 5.5], [-1.76, -0.919, 5.5], [-1.76, -10.127, 5.5], [-0.538, -6.774, 6.284], [-0.538, -2.17, 6.284], [-0.538, -11.379, 6.284], [-3.295, -9.343, 6.286], [-3.295, -4.739, 6.286], [-3.295, -0.135, 6.286], [-2.177, -7.807, 6.948], [-2.177, -3.202, 6.948], [-2.177, -12.411, 6.948], [-4.936, -8.308, 6.948], [-4.936, -3.704, 6.948], [-4.936, -12.913, 6.948], [-0.666, -6.0, 8.078], [-0.666, -1.396, 8.078], [-0.666, -10.604, 8.078], [-3.423, -5.511, 8.079], [-3.423, -0.907, 8.079], [-3.423, -10.116, 8.079], [-2.265, -6.935, 8.786], [-2.265, -2.331, 8.786], [-2.265, -11.539, 8.786], [-5.024, -9.181, 8.784], [-5.024, -4.577, 8.784], [-5.024, -13.785, 8.784], [-3.857, -7.815, 9.56], [-3.857, -3.21, 9.56], [-3.857, -12.419, 9.56], [-1.098, -8.3, 9.56], [-1.098, -3.696, 9.56], [-1.098, -12.904, 9.56], [-2.329, -6.018, 10.604], [-2.306, -1.432, 10.587], [-2.323, -10.62, 10.587], [-5.072, -5.473, 10.598], [-5.065, -0.898, 10.577], [-5.094, -10.089, 10.604], [-3.955, -6.89, 11.354], [-3.911, -2.316, 11.324], [-3.936, -11.513, 11.29], [-1.202, -9.189, 11.329], [-1.168, -4.597, 11.328], [-1.16, -0.028, 11.313], [-0.08, -7.758, 12.091], [0.012, -3.19, 12.112], [-0.008, -12.431, 12.08], [-2.835, -8.333, 12.103], [-2.736, -3.698, 12.15], [-2.756, -12.913, 12.052], [-4.024, -6.033, 13.25], [-3.978, -1.313, 13.092], [-4.0, -10.685, 13.11], [-1.245, -5.538, 13.122], [-1.235, -0.914, 13.165], [-1.272, -10.054, 13.188], [-0.205, -6.951, 13.93], [0.011, -2.253, 13.875], [-0.125, -11.501, 13.808], [-2.992, -9.232, 13.873], [-2.782, -4.64, 13.932], [-2.842, -13.747, 13.828], [-1.973, -7.755, 14.64], [-1.32, -3.399, 14.681], [-1.637, -12.427, 14.485], [-4.684, -8.46, 14.473], [-4.175, -3.512, 14.527], [-4.405, -12.831, 14.647], [-4.355, -5.772, 16.801], [-6.373, -3.413, 16.651], [-7.853, -8.068, 16.651], [-4.363, -12.646, 16.635], [-6.191, -10.361, 16.83], [-8.099, -14.956, 16.825], [-7.09, -5.746, 16.777], [-3.577, -3.434, 16.734], [-5.127, -8.106, 16.71], [-7.149, -12.66, 16.712], [-3.394, -10.324, 16.804], [-5.347, -14.958, 16.806], [-6.149, -6.907, 18.807], [-8.081, -4.605, 18.807], [-4.359, -9.218, 18.845], [-6.251, -13.813, 18.837], [-8.016, -11.503, 18.829], [-4.377, -16.103, 18.835], [-5.313, -4.585, 18.826], [-7.154, -16.131, 18.834], [-3.41, -6.927, 18.826], [-5.278, -11.54, 18.833], [-7.095, -9.188, 18.844], [-3.462, -13.781, 18.832], [-4.365, -5.755, 20.926], [-6.204, -3.453, 20.926], [-8.043, -8.057, 20.926], [-4.365, -12.661, 20.926], [-6.204, -10.359, 20.926], [-8.043, -14.963, 20.926], [-7.123, -5.755, 20.926], [-3.446, -3.453, 20.926], [-5.285, -8.057, 20.926], [-7.123, -12.661, 20.926], [-3.446, -10.359, 20.926], [-5.285, -14.963, 20.926], [-6.204, -6.906, 23.031], [-8.043, -4.604, 23.031], [-4.365, -9.208, 23.031], [-6.204, -13.812, 23.031], [-8.043, -11.51, 23.031], [-4.365, -16.114, 23.031], [-5.285, -4.604, 23.031], [-7.123, -16.114, 23.031], [-3.446, -6.906, 23.031], [-5.285, -11.51, 23.031], [-7.123, -9.208, 23.031], [-3.446, -13.812, 23.031]]}, "structure_relaxed_by_DFT": {"cell_angstrom": [[-5.516, 0.0, 0.0], [0.0, -13.813, 0.0], [0.0, 0.0, 28.531]], "elements": ["F", "F", "F", "F", "F", "F", "Mg", "Mg", "Mg", "Mg", "Mg", "Mg", "F", "F", "F", "F", "F", "F", "F", "F", "F", "F", "F", "F", "Mg", "Mg", "Mg", "Mg", "Mg", "Mg", "F", "F", "F", "F", "F", "F", "F", "F", "F", "F", "F", "F", "Mg", "Mg", "Mg", "Mg", "Mg", "Mg", "F", "F", "F", "F", "F", "F", "F", "F", "F", "F", "F", "F", "Mg", "Mg", "Mg", "Mg", "Mg", "Mg", "F", "F", "F", "F", "F", "F", "Al", "Al", "Al", "Al", "Al", "Al", "Ru", "Ru", "Ru", "Ru", "Ru", "Ru", "Al", "Al", "Al", "Al", "Al", "Al", "Ru", "Ru", "Ru", "Ru", "Ru", "Ru", "Al", "Al", "Al", "Al", "Al", "Al", "Ru", "Ru", "Ru", "Ru", "Ru", "Ru", "Al", "Al", "Al", "Al", "Al", "Al", "Ru", "Ru", "Ru", "Ru", "Ru", "Ru"], "positions_angstrom": [[-4.519, -5.987, 5.502], [-4.519, -1.383, 5.502], [-4.519, -10.591, 5.502], [-1.76, -5.523, 5.5], [-1.76, -0.919, 5.5], [-1.76, -10.127, 5.5], [-0.538, -6.774, 6.284], [-0.538, -2.17, 6.284], [-0.538, -11.379, 6.284], [-3.295, -9.343, 6.286], [-3.295, -4.739, 6.286], [-3.295, -0.135, 6.286], [-2.177, -7.807, 6.948], [-2.177, -3.202, 6.948], [-2.177, -12.411, 6.948], [-4.936, -8.308, 6.948], [-4.936, -3.704, 6.948], [-4.936, -12.913, 6.948], [-0.666, -6.0, 8.078], [-0.666, -1.396, 8.078], [-0.666, -10.604, 8.078], [-3.423, -5.511, 8.079], [-3.423, -0.907, 8.079], [-3.423, -10.116, 8.079], [-2.265, -6.935, 8.786], [-2.265, -2.331, 8.786], [-2.265, -11.539, 8.786], [-5.024, -9.181, 8.784], [-5.024, -4.577, 8.784], [-5.024, -13.785, 8.784], [-3.857, -7.815, 9.56], [-3.857, -3.21, 9.56], [-3.857, -12.419, 9.56], [-1.098, -8.3, 9.56], [-1.098, -3.696, 9.56], [-1.098, -12.904, 9.56], [-2.323, -6.014, 10.589], [-2.307, -1.423, 10.569], [-2.322, -10.613, 10.565], [-5.064, -5.471, 10.583], [-5.066, -0.901, 10.559], [-5.094, -10.093, 10.584], [-3.942, -6.887, 11.364], [-3.903, -2.307, 11.333], [-3.926, -11.509, 11.298], [-1.194, -9.191, 11.336], [-1.15, -4.597, 11.342], [-1.15, -0.028, 11.324], [-0.077, -7.746, 12.063], [0.02, -3.18, 12.11], [0.006, -12.43, 12.075], [-2.825, -8.335, 12.09], [-2.73, -3.697, 12.124], [-2.745, -12.908, 12.041], [-4.023, -6.015, 13.217], [-3.984, -1.282, 13.068], [-3.992, -10.672, 13.088], [-1.244, -5.537, 13.116], [-1.241, -0.926, 13.132], [-1.264, -10.072, 13.149], [-0.194, -6.958, 13.912], [0.024, -2.23, 13.886], [-0.102, -11.492, 13.812], [-2.97, -9.237, 13.871], [-2.782, -4.628, 13.912], [-2.831, -13.74, 13.821], [-1.914, -7.785, 14.619], [-1.36, -3.355, 14.634], [-1.595, -12.451, 14.47], [-4.65, -8.448, 14.431], [-4.149, -3.477, 14.505], [-4.369, -12.806, 14.656], [-4.378, -5.822, 16.861], [-6.51, -3.36, 16.575], [-7.752, -8.041, 16.661], [-4.26, -12.602, 16.648], [-6.352, -10.404, 16.891], [-8.314, -14.994, 16.886], [-7.082, -5.711, 16.941], [-3.717, -3.466, 16.791], [-5.089, -8.187, 16.809], [-7.102, -12.794, 16.762], [-3.495, -10.238, 16.937], [-5.513, -14.88, 16.928], [-6.145, -6.933, 18.929], [-8.182, -4.594, 18.927], [-4.433, -9.22, 19.009], [-6.318, -13.806, 19.008], [-8.023, -11.524, 18.903], [-4.413, -16.11, 18.939], [-5.376, -4.584, 18.882], [-7.184, -16.137, 18.874], [-3.431, -6.944, 18.896], [-5.291, -11.55, 18.886], [-7.147, -9.191, 18.918], [-3.516, -13.785, 18.906], [-4.406, -5.756, 21.004], [-6.245, -3.454, 21.004], [-8.083, -8.058, 21.004], [-4.406, -12.662, 21.004], [-6.245, -10.36, 21.004], [-8.083, -14.964, 21.004], [-7.164, -5.756, 21.004], [-3.486, -3.454, 21.004], [-5.325, -8.058, 21.004], [-7.164, -12.662, 21.004], [-3.486, -10.36, 21.004], [-5.325, -14.964, 21.004], [-6.245, -6.907, 23.109], [-8.083, -4.605, 23.109], [-4.406, -9.209, 23.109], [-6.245, -13.813, 23.109], [-8.083, -11.511, 23.109], [-4.406, -16.115, 23.109], [-5.325, -4.605, 23.109], [-7.164, -16.115, 23.109], [-3.486, -6.907, 23.109], [-5.325, -11.511, 23.109], [-7.164, -9.209, 23.109], [-3.486, -13.813, 23.109]]}, "run_times": ["search of a film's placings with PET-MAD (120 atoms): 78 s on 16 vCPUs (AMD EPYC).", "r²SCAN+rVV10 relaxation of a slab, 5 runs (48 to 120 atoms): 38 to 269 s each on 16 vCPUs (AMD EPYC).", "r²SCAN+rVV10 levels of a slab (120 atoms): 52 s on 16 vCPUs (AMD EPYC)."]}